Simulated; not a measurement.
{"formula": "LaYIn4", "space_group": "F-43m", "property": "plasma frequency and Fermi velocity", "method": {"name": "r²SCAN", "program": "The DFT code and BoltzTraP2 26.3.1", "known_error": "In our tests on 28 metals, its plasma frequencies missed the measured ones by 13% in the median and were mostly too high, most of all in the magnets Fe and FeSn, at 1.7 and 2.6 times the measured."}, "notes": ["BoltzTraP2 interpolated the bands from 120 irreducible k-points. The sums over the Fermi surface are at 300 K, without spin–orbit coupling. The plasma frequency is Drude's, unscreened. All electrons are taken to have one mean free path λ, which isn't calculated. Correlations that make electrons heavier are left out."], "values": {"plasma_frequency_eV": 3.34, "rms_fermi_velocity_1e5_m_per_s": 4.99, "resistivity_times_mean_free_path_1e-16_ohm_m2": 24.5}, "structure": {"cell": {"a": 8.573}, "sites": [["La", "4a", 0, 0, 0], ["Y", "4c", 0.25, 0.25, 0.25], ["In", "16e", 0.6249, 0.6249, 0.6249]], "relaxed_in": "r²SCAN", "starting_structure": "a calculated one from the Alexandria database"}, "ground_state": {"method": "r²SCAN", "program": "dft", "energy_above_hull_meV_per_atom": 89, "magnetic_order": "none"}, "notes_on_the_results": {"notes": ["On their own k-mesh, these sums have 0.45 states per eV and atom at the Fermi level."]}, "run_times": {"this_property": ["r²SCAN single point with band energies, 3 runs (6 atoms, 7×7×7 k-mesh): from 11 s (bands at 56 k-points) to 19 s (bands at 120 k-points) on 4 vCPUs (Intel Xeon), summing to 49 s.", "r²SCAN single point with band energies, 2 runs (6 atoms, 7×7×7 k-mesh, bands at 320 k-points): 20 to 23 s each on 16 vCPUs (Intel Xeon).", "BoltzTraP2, band interpolation and Boltzmann transport, 3 runs (6 atoms, 4 bands): from 7 s (120 irreducible k-points) to 9 s (56 irreducible k-points) on 4 vCPUs (AMD EPYC), summing to 25 s.", "Together these used 16 vCPU-minutes."]}}